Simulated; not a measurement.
{"property": "formation energy and charge levels of a defect in a 2D semiconductor or insulator", "host": "monolayer WTe₂ (2H)", "formula": "WTe2", "defect": "the atoms of CH on a site of Te", "symbol": "CH_Te", "series": ["Groups on a site of Te, in monolayer WTe₂, with what is put in changing", "Monolayers with CH on the site of an anion, with the host changing"], "method": "Plane-wave PAW DFT in our DFT code, on a free-standing monolayer that repeats only in its plane, with no symmetry and no vibrations. r²SCAN+rVV10 made 74 rough relaxations in a cell of 36 sites at one k-point, from different sites, remade bonds, random moves and net spins, and from the lowest neutral shapes among 120 relaxations in a learned potential. The search had no starts from the learned potential PET-MAD. In 3,051 other cases its starts gave a neutral form over 0.1 eV (4% of a typical gap) below the other first starts' in 1.0%, and such a form of another defect in 2.4%. That test covered only neutral states. r²SCAN+rVV10 relaxed the lowest few at each charge in the main cell of 108 sites at Γ, and HSE06, which has no dispersion here, relaxed the lowest few of those, and each charge's shape at the next. r²SCAN+rVV10 also tried HSE06's lowest. rev-vdW-DF2 relaxed only r²SCAN+rVV10's lowest, or failing that HSE06's. Each of these three functionals has its own lattice, which is held. Forces were brought under 0.025 eV/Å. The charges from −2 to +2 were tried. The screened hybrid is a single point on HSE06's structure. It is r²SCAN with a share of exact exchange that follows the sheet's calculated screening, from 5% at short range to 100% at long range. Spin–orbit coupling is only in the values that name it, which are single points with any moment along the normal. Each listed charge's lowest state in the main cell was tested by our DFT code's search for lower electronic states. A charged cell is corrected to a lone defect by our own form of the dielectric-slab correction (after Komsa and others, Phys. Rev. X 4, 031044), with r²SCAN+rVV10's static polarisabilities and the far atoms' potentials.", "lab_check_and_known_error": "This kind missed its lab check for levels, sites and ionisation energies, and passed it for the type of doping. The levels were measured by tunnelling in Mo and W dichalcogenides on substrates, while these sheets are free, and are themselves uncertain by 0.1 to 0.35 eV. With spin–orbit shifts added, HSE06's one-electron levels missed 21 measured depths by 0.30 eV on average (14% of the gap, against a mark of 10%), mostly by being shallower, and ordered 87% of clearly different pairs rightly. Its charge transition levels missed 12 by 0.29 eV (15%), the screened hybrid's by 0.27 (14%), and both ordered only 55% rightly. HSE06 had the measured type of doping in 24 of 26 cases, and the site, shape or spin in 10 of 14, some of them measured on thicker crystals, and two hosts' ionisation energies missed by 3% on average. Before doubtful measurements were set aside those were 25 of 29, 10 of 15 and, for three hosts, 6%. No formation energy was checked against a measurement. In r²SCAN+rVV10, and mostly in Mo and W dichalcogenides, a cell about twice as large moved formation energies and levels by 0.02 eV on average (under 1% of the mean energy or gap), though a shallow carrier's can move by 0.2. In that functional VASP repeated 49 formation energies to 0.02 eV on average (0.7% of their mean size), and 99 levels to under 0.01 eV (0.3% of the gap). In 59 cases from across this kind, a search with three times the starts found an HSE06 state that was over 0.1 eV lower (4% of a typical gap) at 10 of 195 charges, by up to 0.85 eV, though at none in a Mo or W dichalcogenide.", "definitions": "A defect counts as named while its guests stay near their sites and no other atom leaves its own by most of a bond. Other defects of the same atoms, such as swaps, weren't searched in full. Charge transition levels are thermodynamic, between the lowest shapes and spins found at each charge, and include the weakly screened energy of charging a sheet in vacuum. Of the band gaps, only the screened hybrid's and G₀W₀'s have that energy too, so a level just beyond another method's edge (a negative depth) can be inside a free sheet's gap. The screened hybrid's depths can be a few tenths of an eV too large, as its gap is mostly wider than G₀W₀'s and lacks spin–orbit coupling. A substrate or a dielectric would narrow the gap, and make donors and acceptors shallower. A carrier spreads over the cell if its mean weight on the outer half of the atoms is over 60% of that on all. A charge that is only such a carrier isn't counted, and a method that doesn't hold a charge has no value for its levels. A defect that is positive at mid-gap acts as a donor, and one that is negative as an acceptor, while a neutral one may still be a deep trap. There two charges are given where a level lies within 0.1 eV, and a neutral defect's spread carrier counts as given up. The screening length is 2π times the in-plane polarisability. One-electron levels are Kohn–Sham eigenvalues above that method's valence band, aligned by the far atoms with no charge correction. They're among the ten bands on either side of the last filled one, less those that spread over the cell. Without spin or spin–orbit coupling each holds two electrons. HSE06's solid reservoirs have r²SCAN+rVV10's cells, which are scaled to its own minimum unless they hold layers, chains or molecules. In a limit that is rich in one of the host's elements, the monolayer sets the other's, and no further compound is considered. A method in which the monolayer is unstable against its elements has no such limits. Heights count from the bent sheet, and nearest atoms are in Å from the defect's middle, with z along the normal. Moments are Hirshfeld's. A small v is a vacancy.", "notes": ["This semiconducting 2H form of WTe₂ is metastable. In r²SCAN+rVV10 the 1T′ monolayer is 0.12 eV lower for each formula unit.", "At the charge +2, r²SCAN+rVV10 didn't hold a further hole at the defect.", "At the charge +1, r²SCAN+rVV10 didn't hold a further hole at the defect.", "In r²SCAN+rVV10 the level to the charge -2 lies well inside the conduction band, and isn't listed."], "host_values": {"lattice_constants_Å": {"HSE06": [3.52], "r²SCAN+rVV10": [3.538], "rev-vdW-DF2": [3.541]}, "bonds_in_HSE06_Å": {"W–Te": [2.71]}, "band_gap_eV": {"HSE06": 1.53, "screened hybrid": 1.9, "r²SCAN+rVV10": 1.18, "rev-vdW-DF2": 1.1, "r²SCAN+rVV10 with spin–orbit coupling": 0.86, "G₀W₀ from r²SCAN, on HSE06's structure": 1.71}, "valence_band_from_the_vacuum_eV": {"HSE06": -5.0, "screened hybrid": -5.2, "r²SCAN+rVV10": -4.88, "rev-vdW-DF2": -4.9, "r²SCAN+rVV10 with spin–orbit coupling": -4.59}, "static_screening_length_in_r²SCAN+rVV10_Å": 61.4, "carriers_trapped_by_the_perfect_sheet": {"about": "In the same cells and methods, the sheet with no defect was searched for a pair of holes or of electrons that traps itself, from joined atoms and broken bonds, and in HSE06 for a single carrier, from a few distortions. A positive depth means that they are lower trapped than in the band, and a negative one that the state is metastable. No barrier to trapping was calculated, and none of this was checked against a measurement.", "states": [{"carriers": "an electron", "structure_in_HSE06": "No bond is made or broken. The largest moment is 0.49 μB, on W.", "transition": "(0/-1)", "below_the_conduction_band_eV": {"HSE06": -0.28, "screened hybrid": -0.08}}]}, "formation_energy_eV_per_formula_unit": {"HSE06": -0.39, "r²SCAN+rVV10": 0.01, "rev-vdW-DF2": 0.06}}, "formation_energy_when_neutral_eV": {"caution": "Some of these results are doubtful; see the notes after them.", "from graphite, H₂ gas and solid Te (P3_121)": {"HSE06": 1.66, "r²SCAN+rVV10": 1.42, "rev-vdW-DF2": 1.35}, "on the two limits": "They are lower bounds, since a guest's own compounds with the host's elements may form first, which can raise them by several eV.", "W-rich, with C from graphite and H from H₂ gas": {"HSE06": 1.47}, "Te-rich, with C from graphite and H from H₂ gas": {"HSE06": 1.66}, "notes_on_the_results": {"caution": ["A carrier spreads over the cell, so this value depends on the cell's size. In r²SCAN+rVV10 it moves by +0.14 eV from Γ to the zone's boundary."]}}, "charge_with_the_Fermi_level_at_mid_gap": {"HSE06": "-1", "screened hybrid": "-1", "r²SCAN+rVV10": "-1", "rev-vdW-DF2": "-1"}, "charges_stable_within_the_gap": {"HSE06": [0, -1], "screened hybrid": [0, -1]}, "charge_transition_levels": [{"transition": "(0/-1)", "caution": "Some of these results are doubtful; see the notes after them.", "from_the_vacuum_eV": {"HSE06": -4.61, "screened hybrid": -4.57, "r²SCAN+rVV10": -4.54, "rev-vdW-DF2": -4.57, "r²SCAN+rVV10 with spin–orbit coupling": -4.29}, "above_the_valence_band_eV": {"HSE06": 0.39, "screened hybrid": 0.64, "r²SCAN+rVV10": 0.34, "rev-vdW-DF2": 0.33, "r²SCAN+rVV10 with spin–orbit coupling": 0.3}, "below_the_conduction_band_eV": {"HSE06": 1.14, "screened hybrid": 1.27, "r²SCAN+rVV10": 0.84, "rev-vdW-DF2": 0.77, "r²SCAN+rVV10 with spin–orbit coupling": 0.55}, "notes_on_the_results": {"caution": ["A carrier spreads over the cell, so this is a shallow, band-like level whose depth is mostly set by the cell's size, above all in the screened hybrid. In r²SCAN+rVV10 it moves by -0.14 eV from Γ to the zone's boundary."]}}], "agreement_of_the_methods": "HSE06, r²SCAN+rVV10 and rev-vdW-DF2 agree on the sign of the formation energy from the elements, and span 0.31 eV, or 19% of the largest. HSE06, screened hybrid, r²SCAN+rVV10 and rev-vdW-DF2 agree on its charge at mid-gap. From the vacuum, the 4 functionals' (0/-1) levels span 0.07 eV, or 5% of HSE06's gap.", "states": [{"charge": 0, "method": "HSE06", "net_spin_μB": 1, "structure": "One C lies 0.80 Å inwards from a site of Te, with 1 H at 1.09 Å and 3 W at 2.13 Å. One H lies 0.29 Å outwards from a site of Te, with 1 C at 1.09 Å.", "largest_moments_μB": ["W 0.08", "W 0.07", "W 0.06", "W 0.05", "W 0.05"], "Bader_charges_e": ["C -1.05", "H +0.03"], "holes_spread_over_the_cell": 1, "one_electron_levels_in_the_gap_eV": {"HSE06": [], "r²SCAN+rVV10 with spin–orbit coupling": []}, "nearest_atoms": ["C 0.00 0.00 0.91", "H 0.00 0.00 2.00", "W 1.60 0.92 -0.14", "W -1.62 0.90 -0.14", "W -0.03 -1.85 -0.14", "Te 0.00 0.00 -2.13", "Te 1.69 -2.94 1.69", "Te -1.70 2.93 1.69", "Te -1.69 -2.95 1.71", "Te 1.71 2.94 1.70", "Te 3.40 0.01 1.71", "Te -3.40 0.01 1.72", "W -3.50 -2.02 -0.07", "W 3.54 -2.03 -0.07", "W 0.01 4.08 -0.06"]}, {"charge": -1, "method": "HSE06", "net_spin_μB": 0, "structure": "One C lies 0.80 Å inwards from a site of Te, with 1 H at 1.09 Å and 3 W at 2.13 Å. One H lies 0.29 Å outwards from a site of Te, with 1 C at 1.09 Å.", "Bader_charges_e": ["C -1.05", "H +0.02"], "one_electron_levels_in_the_gap_eV": {"HSE06": [], "r²SCAN+rVV10 with spin–orbit coupling": []}, "charge_correction_eV": 0.67, "nearest_atoms": ["C 0.00 0.00 0.90", "H 0.00 0.00 1.99", "W 0.00 -1.85 -0.14", "W -1.60 0.93 -0.14", "W 1.60 0.93 -0.14", "Te 0.00 0.00 -2.13", "Te -1.70 2.94 1.70", "Te 1.69 -2.94 1.70", "Te 3.40 0.01 1.70", "Te 1.70 2.94 1.70", "Te -1.69 -2.94 1.70", "Te -3.40 0.01 1.70", "W 3.53 -2.04 -0.07", "W -3.53 -2.04 -0.07", "W 0.00 4.07 -0.07"]}], "lowest_neutral_shapes_of_the_search": [{"method": "r²SCAN+rVV10, roughly, in the small cell", "above_the_lowest_eV": 0.0, "net_spin_μB": 1, "structure": "One C lies 0.76 Å inwards from a site of Te, with 1 H at 1.09 Å and 3 W at 2.10 and 2.14 (×2) Å. One H lies 0.33 Å outwards from a site of Te, with 1 C at 1.09 Å. Of the host's atoms, these have drawn together: W–W from 3.54 to 3.15 Å."}, {"method": "r²SCAN+rVV10, roughly, in the small cell", "above_the_lowest_eV": 0.85, "net_spin_μB": 1, "structure": "One C lies 0.94 Å inwards from a site of Te, with 3 W at 2.02 (×2) and 2.05 Å. One H lies 0.11 Å from the sheet's middle plane, in a hollow, with 3 W at 1.95, 1.98 and 2.00 Å. Of the host's atoms, these have drawn together: W–W from 3.54 to 3.14 Å and W–W from 3.54 to 3.17 Å."}], "run_times": ["r²SCAN+rVV10 single point in our DFT code (36 atoms): 15 s on 4 vCPUs (AMD EPYC).", "r²SCAN+rVV10 rough relaxations of the search, up to eight in turn, in our DFT code, 13 runs (37 atoms): 91 to 2,238 s each on 4 vCPUs (AMD EPYC 9755).", "relaxations with a learned potential, and not DFT (37 atoms): 5 s on one shared H100.", "r²SCAN+rVV10 single point in our DFT code, 4 runs (108 to 109 atoms): 69 to 292 s each on 16 vCPUs (AMD EPYC, AMD EPYC 9755, Intel Xeon 6975P-C).", "r²SCAN+rVV10 relaxation in our DFT code, 10 runs (109 atoms): 202 to 689 s each on 16 vCPUs (AMD EPYC 9755, Intel Xeon Platinum 8375C, Intel Xeon Platinum 8488C).", "HSE06 single point in our DFT code (108 atoms): 20 s on one H200.", "HSE06 relaxation in our DFT code, 2 runs (109 atoms): 17 to 32 s each on one H100.", "HSE06 search for a lower electronic state in our DFT code, 2 runs (109 atoms): 90 to 92 s each on one H100.", "r²SCAN+rVV10 search for a lower electronic state in our DFT code, 2 runs (109 atoms): 1,090 to 1,101 s each on 16 vCPUs (AMD EPYC 9755, Intel Xeon 6975P-C).", "screened hybrid single point in our DFT code (108 atoms): 39 s on one H200.", "screened hybrid single point with a search for a lower electronic state in our DFT code, 2 runs (109 atoms): 74 to 195 s each on one H100.", "rev-vdW-DF2 single point in our DFT code (108 atoms): 44 s on 16 vCPUs (AMD EPYC).", "rev-vdW-DF2 relaxation with a search for a lower electronic state in our DFT code, 2 runs (109 atoms): 204 to 629 s each on 16 vCPUs (AMD EPYC 9755).", "r²SCAN+rVV10 spin–orbit single point in our DFT code (108 atoms): 17 s on one H200.", "r²SCAN+rVV10 spin–orbit single point with a search for a lower electronic state in our DFT code, 2 runs (109 atoms): 31 to 72 s each on one H100."]}